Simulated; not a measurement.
{"title": "A matched pair for the selective deposition of Mo: Mo(C₆H₆)₂, with SiMe₂(NMe₂)₂ as the inhibitor, on TiN(100) and on SiO₂", "precursor": "Mo(C₆H₆)₂ [bis(benzene)molybdenum]", "inhibitor": "SiMe₂(NMe₂)₂ [bis(dimethylamino)dimethylsilane]", "co-reactant": "H₂ [hydrogen]", "series": ["Selective deposition: each precursor, after SiMe₂(NMe₂)₂ [bis(dimethylamino)dimethylsilane], on two surfaces. The first is bare TiN(100), and the second is amorphous SiO₂ with 4.1 OH per nm²", "Selective deposition: Mo(C₆H₆)₂ [bis(benzene)molybdenum], after each inhibitor, on two surfaces. The first is bare TiN(100), and the second is amorphous SiO₂ with 4.1 OH per nm²"], "method": "Plane-wave PAW DFT, on periodic slabs. Learned potentials quenched any glass and proposed the poses and paths, and r²SCAN+rVV10 refined the lowest, so it gives the structures, bond lengths and charges. The other functionals' energies are single points on those structures, with hybrids only where the slab has a gap. A lower pose or path may exist, and only a few sorts of first reaction were searched. On a layer those were up to three sorts at what is left of the surface, and one attack on the inhibitor.", "known_errors": "Such calculations failed our test of whether they predict a measured selectivity. A kinetic rule, which we fixed beforehand, turned their energies into a call of growth on one surface, on the other, or with no selectivity. It was right for 22 of 50 published cases (44%), where always saying “no selectivity” is right for 25. Of the 25 selective cases it got 6 and had 3 backwards, and it called 9 of the other 25 selective. Where all the functionals agreed it was right for 19 of 38. On 24 further cases it got 11, as does that same guess. This tests the slabs, the energies and that rule together, and says nothing of any one energy's accuracy. The simpler comparisons of rates that are given here weren't tested themselves, and neither they nor the methods' agreement should be read as a forecast of whether or where a film grows. Each surface is one small, ideal patch, which is taken to stay as it is. A rate is that of the most reactive site that was found, however scarce, so a face with few such sites can seem as reactive as one with many. Steps, grain boundaries, dirt, later reactions, the precursor's decomposition in the gas and the growth of nuclei are left out, so a ratio of first steps' rates isn't a film's selectivity. This method's transition states missed our check against measurements: r²SCAN+rVV10 put 18 of 19, mostly of small molecules on silicon and metals, lower against the gas than experiments do, and was off by 0.38 eV on average (76% of their mean size, or 3.7 decades in a rate at 250 °C), and rev-vdW-DF2 by 0.30 eV (59%). A second check judged r²SCAN+rVV10's mean errors by pass marks that we fixed beforehand. Its measurements are mostly of small molecules, and its desorptions mostly of weakly bound ones, near 200 K. The 55 free-energy barriers to desorption from metals were 22% off, mostly too high, which passes, but is no better than guessing one value for all (rev-vdW-DF2 was 30% off, mostly too low, and misses). Without Au and Ag r²SCAN+rVV10's error is 32%, which would miss. The 31 on bare oxides and graphite were 18% off, which passes (rev-vdW-DF2 was 29% off, and misses). The 20 prefactors of desorption were 1.5 decades off, mostly too high, which only just passes, but is no better than guessing one value for all. The 16 free-energy barriers to a first reaction on metals were 26% off, mostly too low, which misses (rev-vdW-DF2 was 26% off, mostly too low, and misses). The 14 free-energy barriers to a layer's decomposition on metals were 51% off, mostly too high, which misses, and is no better than guessing one value for all (rev-vdW-DF2 was 50% off, and misses). The worst was four times too high, in a perfect layer that left its fragments no free site, and 3 more layers gave no value. The 10 chances that a precursor reacts at a collision were 4.2 decades off, too high in 8, which misses, and is no better than guessing one value for all (rev-vdW-DF2 was 4.0 decades off, too high in 8, and misses). About half of those references are our estimates from the dose that saturates a face, whereas the calculation is for its best site. The 12 chances that H₂ or CH₄ reacts at a collision with a metal were 1.6 decades off, too high in 12, which passes (rev-vdW-DF2 was 1.0 decades off, too high in 10, and passes). The 43 full layers' densities were 27% off, which misses. On metals the outcome was right for 42 of 43 molecules that react on heating, and 18 of 27 that leave whole, which misses. Another 5 of its slowest cases hadn't ended. No rate was checked for a precursor of Mo, Ru or Hf, on a native oxide, or for any precursor on a layer. The SiO₂ slab isn't in its lowest form. The values here count from the slab as it was prepared, unless they say otherwise.", "definitions": "Energies are electronic ones, in eV, with no zero-point term. A binding energy, a top and a reaction energy count from the surface and the molecule apart, and are negative where they lie lower. A reaction's top is its highest saddle, or what stands in for one, and its products may lie higher still. Its barrier is that top above the whole molecule's bound state, as it's given. No barrier was searched between that state and the gas or a path's start, so the desorption barrier is taken as the binding's size. A reaction's values are those of the site where its path was followed, and its product may lie lower at another. A table of the fastest reaction's rates takes each method's own fastest at each temperature. But on a layer each reaction's way in from the gas was followed too, and gives the top where it's the harder step. A layer's loss counts from the intact layer, with any co-reactant apart. It's that of one of the better-held molecules, so a weaker one may go sooner, and the last ones later. A method that has no value for it is given r²SCAN+rVV10's in the fates. Those and the uptakes are a freshly dosed layer's, before any co-reactant. A star marks what is bound to the surface, and ·H a molecule or ligand that has taken up a hydrogen.", "rates": {"about": "Rates are by transition-state theory, from each named method's energies on r²SCAN+rVV10's structures, with a value for each temperature. The spread is the range of the methods' logarithms. rev-vdW-DF2 and optB88-vdW are close kin, so their agreement shows little. Gases are ideal, with their translation, rigid rotation, symmetry number and spin. Calculated vibrations are r²SCAN+rVV10's harmonic ones, of the whole molecule and of the surface's light atoms that it engages. A small imaginary one counts as real, and any under 50 cm⁻¹ is raised to that. Estimated vibrations come from a rule of ours, which turns a gas's rigid motions into soft vibrations and is fitted to calculated ones, so their prefactors are only typical ones. On 919 calculated states, most of them outside that fit, it misses the free energy's thermal part by 12% on average (about 13-fold in a rate at 280 °C), and by far more with bulky ligands, so it's shifted to match a like calculated state where there is one. For a bulky precursor that is bonded or reacting on an insulator's layer, that shift instead comes from fits of ours to how tightly its structure is held, made on about 4,000 calculated states. With each face left out in turn, they miss those states' thermal part by 5% on average (about threefold in a rate at 250 °C). They're less sure in the most crowded states, and at a top that is no saddle. On a conductor's layer the same fits are used, and are less sure, since they were made on insulators. They're corrected there by half of their mean miss on the clean face, for that precursor or else for others. Every site is taken to cover 0.2 nm², to match the calculated one, to ignore its neighbours and to trap each molecule that strikes it while it's empty. Desorption follows from that by detailed balance. “At once” marks a constant over kT/h, about 10¹³ s⁻¹, where this theory fails and no spread is given. A reaction's rate is how fast an unreacted site is converted for good, if that were its only reaction. A product can fall back until its by-product leaves, or until a further step uses it up, which is assumed to take a second. Only the time that a site spends unreacted is counted, so a rate can exceed that step's. A layer's group that leaves as a molecule counts as lost only once it's in the gas. An H atom that splits off an arriving molecule on a metal is assumed not to return. The rate includes the wait for a molecule, so it can't exceed the collisions, and methods that all reach that limit may still differ on the barrier. Tunnelling, other conformers and a weakly bound molecule's free gliding are left out, so the spread isn't the whole error. These are single steps on an ideal face, and not rates of growth.", "celsius": [150, 250, 350], "pressures_Pa": {"precursor": 10, "inhibitor": 100, "co-reactant": 100}}, "surfaces": {"TiN(100)": {"is": "bare TiN(100)", "work_function_eV": {"r²SCAN+rVV10": 2.79}}, "SiO₂": {"is": "amorphous SiO₂ with 4.1 OH per nm²", "note": "This is one patch of 1.5 nm² of one glass, whose sites differ from each other and from other patches'. It has strained small rings, and hollows about 5 Å deep.", "slab's_band_edges_from_the_vacuum_eV": {"r²SCAN+rVV10": {"highest_filled": -8.15, "lowest_empty": -1.93}, "HSE06-D3(BJ)": {"highest_filled": -9.09, "lowest_empty": -1.75}}}}, "precursor_on_the_clean_surfaces": {"TiN(100)": {"cell": "1.16 nm², 104 atoms before the gas, 3×3 k-points and 510 eV", "whole_molecule": {"held_by": "no bond or hydrogen bond, going by distances", "shortest_distances_Å": {"its C to the face's Ti": 3.1}, "bader_charge_of_the_bound_molecule_e": -0.06, "binding_energy_eV": {"r²SCAN+rVV10": -0.91, "rev-vdW-DF2": -0.72, "optB88-vdW": -0.88, "spread": "0.19 eV (21%)"}, "vibrations": "calculated", "desorption": {"log10_prefactor_per_second_at_250_C": 16.1, "log10_rate_constant_per_second": {"r²SCAN+rVV10": [6.4, 8.3, 9.5], "rev-vdW-DF2": [8.7, 10.1, 11.0], "optB88-vdW": [6.7, 8.5, 9.7], "spread": [2.3, 1.8, 1.5]}}}, "fastest_reaction_by_r²SCAN+rVV10_at_250_C": {"equation": "Mo(C₆H₆)₂ → C₁₂H₁₁Mo* + H*, by C–H scission, on the face's metal atoms", "doubts": ["Some of these results are doubtful; see the notes after them."], "sort": "scission of one of its C–H bonds on the face's metal atoms", "lengths_at_its_top_Å": {"C–H, parting": 1.66}, "bader_charge_of_the_gas's_atoms_at_its_end_e": -0.66, "reaction_energy_eV": {"r²SCAN+rVV10": -2.59, "rev-vdW-DF2": -2.24, "optB88-vdW": -2.53, "spread": "0.35 eV (14%)"}, "vibrations": "calculated", "log10_prefactor_per_second_at_250_C": 12.4, "notes_on_the_results": {"doubts": ["Its reaction energy is that of a lower form of the product, to which no way was calculated."]}}, "other_reactions": [{"equation": "Mo(C₆H₆)₂ → C₁₂H₁₁Mo* + H*, by C–H scission, with the H going to the face's N", "r²SCAN+rVV10": {"reaction_energy_eV": -0.06}, "notes_on_the_results": {"doubts": ["At 250 °C its product mostly falls back."]}}]}, "SiO₂": {"cell": "1.45 nm², 101 atoms before the gas, 1×1 k-points and 540 eV", "whole_molecule": {"held_by": "no bond or hydrogen bond, going by distances", "shortest_distances_Å": {"its Mo to the face's H": 2.81}, "bader_charge_of_the_bound_molecule_e": 0.11, "binding_energy_eV": {"r²SCAN+rVV10": -1.07, "rev-vdW-DF2": -0.94, "optB88-vdW": -1.21, "HSE06-D3(BJ)": -1.13, "ωB97M-V": -1.14, "spread": "0.27 eV (25%)"}, "vibrations": "calculated", "desorption": {"log10_prefactor_per_second_at_250_C": 16.7, "log10_rate_constant_per_second": {"r²SCAN+rVV10": [5.6, 7.7, 9.2], "rev-vdW-DF2": [7.2, 9.0, 10.2], "optB88-vdW": [4.0, 6.5, 8.1], "HSE06-D3(BJ)": [4.9, 7.2, 8.7], "ωB97M-V": [4.8, 7.1, 8.6], "spread": [3.2, 2.5, 2.1]}}}, "fastest_reaction_by_r²SCAN+rVV10_at_250_C": {"equation": "O–H* + Mo(C₆H₆)₂ → O–Mo(C₆H₆)(C₆H₆·H)*", "doubts": ["Some of these results are doubtful; see the notes after them."], "sort": "addition of the face's O–H to its C₆H₆ ligand and its Mo", "lengths_at_its_top_Å": {"O–H, parting": 3.29, "H–C, forming": 2.34, "Mo–O, forming": 2.79}, "bader_charge_of_the_gas's_atoms_at_its_end_e": 0.84, "reaction_energy_eV": {"r²SCAN+rVV10": -1.01, "rev-vdW-DF2": -0.96, "optB88-vdW": -1.34, "HSE06-D3(BJ)": -0.91, "ωB97M-V": -0.94, "spread": "0.43 eV (43%)"}, "vibrations": "calculated", "log10_prefactor_per_second_at_250_C": 12.3, "notes_on_the_results": {"doubts": ["By r²SCAN+rVV10 at 250 °C its product mostly falls back, so its rate rests on the assumed further step, and would be higher if that is quicker.", "Another proposed path, which might be lower, came to nothing in DFT.", "Its reaction energy is that of a lower form of the product, to which no way was calculated."]}}, "other_reactions": [{"equation": "Mo(C₆H₆)₂ → Mo(C₆H₆)* + C₆H₆", "no_result": "DFT followed it, but its top, its product or its rate was unsound, so its values are left out. As calculated it wasn't clearly faster than those that are given, though it might be."}]}}, "inhibitor_on_the_clean_surfaces": {"TiN(100)": {"cell": "1.16 nm², 104 atoms before the gas, 3×3 k-points and 510 eV", "whole_molecule": {"held_by": "2 bonds between its N and the face's Ti", "shortest_distances_Å": {"its N to the face's Ti": 2.5}, "its_most_stretched_bond": "Si–N, by 4%", "bader_charge_of_the_bound_molecule_e": -0.07, "binding_energy_eV": {"r²SCAN+rVV10": -1.43, "rev-vdW-DF2": -1.17, "optB88-vdW": -1.4, "spread": "0.26 eV (18%)"}, "vibrations": "calculated", "desorption": {"log10_prefactor_per_second_at_250_C": 20.5, "log10_rate_constant_per_second": {"r²SCAN+rVV10": [4.8, 7.8, 9.8], "rev-vdW-DF2": [7.9, 10.3, 11.9], "optB88-vdW": [5.2, 8.2, 10.1], "spread": [3.1, 2.5, 2.1]}}}, "fastest_reaction_by_r²SCAN+rVV10_at_250_C": {"equation": "SiMe₂(NMe₂)₂ → SiMe₂(NMe₂)* + NMe₂*", "doubts": ["Some of these results are doubtful; see the notes after them."], "sort": "scission of its Si–NMe₂ bond", "lengths_at_its_top_Å": {"Si–N, parting": 2.28}, "bader_charge_of_the_gas's_atoms_at_its_end_e": 0.17, "reaction_energy_eV": {"r²SCAN+rVV10": -1.52, "rev-vdW-DF2": -1.19, "optB88-vdW": -1.42, "spread": "0.33 eV (22%)"}, "vibrations": "calculated", "log10_prefactor_per_second_at_250_C": 11.1, "notes_on_the_results": {"doubts": ["Its reaction energy is that of a lower form of the product, to which no way was calculated."]}}, "other_reactions": [{"equation": "SiMe₂(NMe₂)₂ → C₆H₁₇N₂Si* + H*, by C–H scission, with the H going to the face's N", "r²SCAN+rVV10": {"reaction_energy_eV": -0.26}, "notes_on_the_results": {"doubts": ["At 250 °C its product mostly falls back."]}}, {"equation": "SiMe₂(NMe₂)₂ → C₆H₁₇N₂Si* + H*, by C–H scission, on the face's metal atoms", "r²SCAN+rVV10": {"reaction_energy_eV": -1.25}}]}, "SiO₂": {"cell": "1.45 nm², 101 atoms before the gas, 1×1 k-points and 540 eV", "whole_molecule": {"held_by": "2 hydrogen bonds between its N and the face's H", "bader_charge_of_the_bound_molecule_e": 0.17, "binding_energy_eV": {"r²SCAN+rVV10": -1.3, "rev-vdW-DF2": -1.23, "optB88-vdW": -1.45, "HSE06-D3(BJ)": -1.28, "ωB97M-V": -1.21, "spread": "0.24 eV (18%)"}, "vibrations": "calculated", "desorption": {"log10_prefactor_per_second_at_250_C": 20.2, "log10_rate_constant_per_second": {"r²SCAN+rVV10": [5.7, 8.5, 10.3], "rev-vdW-DF2": [6.5, 9.1, 10.9], "optB88-vdW": [3.9, 7.0, 9.1], "HSE06-D3(BJ)": [5.9, 8.6, 10.4], "ωB97M-V": [6.7, 9.3, 11.0], "spread": [2.8, 2.3, 1.9]}}}, "fastest_reaction_by_r²SCAN+rVV10_at_250_C": {"equation": "O–H* + SiMe₂(NMe₂)₂ → O–SiMe₂(NMe₂)* + HNMe₂", "sort": "exchange of its NMe₂ with the face's O–H", "lengths_at_its_top_Å": {"O–H, parting": 1.95, "H–N, forming": 1.02, "Si–O, forming": 2.2}, "desorption_barrier_of_the_by_product_eV": {"r²SCAN+rVV10": 0.41, "rev-vdW-DF2": 0.37, "optB88-vdW": 0.54, "HSE06-D3(BJ)": 0.41, "ωB97M-V": 0.45, "spread": "0.17 eV (41%)"}, "vibrations": "calculated", "log10_prefactor_per_second_at_250_C": 11.3}}}, "inhibitor_layers": {"TiN(100)": {"form": "a layer of SiC₄H₁₂N and C₂H₆N from SiMe₂(NMe₂)₂, held by Si–N and N–Ti bonds (SiMe₂(NMe₂)₂ → SiC₄H₁₂N* + C₂H₆N*)", "molecules_in_the_cell": 2, "molecules_per_nm2": 1.1, "height_Å": 4.0, "bonds_to_the_face_of_its_largest_fragment": {"Si–N": {"for_each_molecule": 1.0, "mean_Å": 1.73}, "N–Ti": {"for_each_molecule": 1.0, "mean_Å": 2.36}}, "share_of_the_face_hidden_from_above": 0.72, "widest_opening_from_above_Å": 2.9, "widest_opening_with_one_missing_Å": 9.0, "energy_of_adding_the_first_eV": {"r²SCAN+rVV10": -1.53, "rev-vdW-DF2": -1.19, "optB88-vdW": -1.41, "spread": "0.34 eV (22%)"}, "loss_by_heat": {"equation": "C₄H₁₂NSi* → CH₃* + C₃H₉NSi*", "doubts": ["Only the scission of one of each molecule's Si–C bonds was searched. Its other bonds may part far sooner.", "Some of these results are doubtful; see the notes after them."], "reaction_energy_eV": {"r²SCAN+rVV10": 1.44, "rev-vdW-DF2": 1.49, "optB88-vdW": 1.44, "spread": "0.05 eV (3%)"}, "vibrations": "calculated and estimated", "log10_rate_of_crossing_its_top_per_molecule_per_second": {"r²SCAN+rVV10": [-7.1, -0.7], "rev-vdW-DF2": [-7.4, -3.5, -0.9], "optB88-vdW": [-7.6, -3.6, -1.0]}, "notes_on_the_results": {"doubts": ["By r²SCAN+rVV10 at 250 °C its product mostly falls back, so its rate of crossing is an upper limit on its decomposing by this path.", "In C₄H₁₂NSi* → CH₃* + C₃H₉NSi* nothing was followed to the gas. Its products lie where the path ended, which may be far above their lowest places. So the molecule may decompose nearly as fast as it crosses that top."]}}, "loss_by_H₂": {"equation": "C₄H₁₂NSi* + H₂ → C₄H₁₃NSi + H*", "reaction_energy_with_the_by_product_in_the_gas_eV": {"r²SCAN+rVV10": 2.09, "rev-vdW-DF2": 1.86, "optB88-vdW": 2.05, "spread": "0.23 eV (11%)"}, "vibrations": "calculated", "log10_rate_per_molecule_per_second": {"r²SCAN+rVV10": [-24.6, -19.1, -15.4], "rev-vdW-DF2": [-23.7, -18.4, -14.8], "optB88-vdW": [-23.7, -18.4, -14.8], "spread": [0.9, 0.7, 0.6]}, "notes_on_the_results": {"doubts": ["Bonds other than its own changed too, and the energies include that."]}}}, "SiO₂": {"form": "a layer of SiC₄H₁₂N from SiMe₂(NMe₂)₂, held by Si–O bonds, in place of some of the face's H (SiMe₂(NMe₂)₂ + H* → SiC₄H₁₂N* + C₂H₇N)", "molecules_in_the_cell": 3, "molecules_per_nm2": 2.1, "height_Å": 3.8, "bonds_to_the_face": {"Si–O": {"for_each_molecule": 1.0, "mean_Å": 1.68}}, "share_of_the_face_hidden_from_above": 0.74, "widest_opening_from_above_Å": 4.0, "widest_opening_with_one_missing_Å": 6.1, "face's_protons_left_in_the_cell": {"O–H": 3}, "energy_of_adding_the_first_eV": {"r²SCAN+rVV10": -1.47, "rev-vdW-DF2": -1.4, "optB88-vdW": -1.56, "HSE06-D3(BJ)": -1.49, "ωB97M-V": -1.41, "spread": "0.16 eV (11%)"}, "loss_by_heat": {"equation": "C₄H₁₂NOSi* + H* → C₄H₁₃NOSi", "doubts": ["Some of these results are doubtful; see the notes after them."], "reaction_energy_with_the_by_product_in_the_gas_eV": {"r²SCAN+rVV10": 2.52, "rev-vdW-DF2": 2.26, "optB88-vdW": 2.59, "HSE06-D3(BJ)": 2.54, "ωB97M-V": 2.56, "spread": "0.33 eV (13%)"}, "vibrations": "calculated", "log10_rate_per_molecule_per_second": {"r²SCAN+rVV10": [-11.2, -6.6, -3.4], "rev-vdW-DF2": [-9.2, -4.9, -2.0], "optB88-vdW": [-10.5, -5.7, -2.6], "HSE06-D3(BJ)": [-10.9, -6.3, -3.2], "ωB97M-V": [-10.9, -6.3, -3.2], "spread": [2.0, 1.7, 1.4]}, "notes_on_the_results": {"doubts": ["Another proposed path, which might be lower, came to nothing in DFT.", "A path with a saddle 0.22 eV lower was passed over, for its poorer product or its other stages.", "The layer is crowded, in that its weakest molecule gains 0.5 eV less than a lone one in r²SCAN+rVV10. Any one molecule's loss can relieve that, so a fast loss may only thin the layer."]}}, "loss_by_H₂": {"equation": "C₄H₁₂NSi* + H₂ → C₄H₁₃NSi + H*", "doubts": ["Some of these results are doubtful; see the notes after them."], "reaction_energy_with_the_by_product_in_the_gas_eV": {"r²SCAN+rVV10": 1.38, "rev-vdW-DF2": 1.21, "optB88-vdW": 1.52, "HSE06-D3(BJ)": 1.34, "ωB97M-V": 1.49, "spread": "0.31 eV (22%)"}, "vibrations": "calculated", "log10_rate_per_molecule_per_second": {"r²SCAN+rVV10": [-27.7, -21.8, -17.7], "rev-vdW-DF2": [-26.4, -20.7, -16.8], "optB88-vdW": [-27.9, -21.9, -17.8], "HSE06-D3(BJ)": [-27.3, -21.4, -17.4], "ωB97M-V": [-30.0, -23.6, -19.2], "spread": [3.6, 2.9, 2.4]}, "notes_on_the_results": {"doubts": ["The layer is crowded, in that its weakest molecule gains 0.5 eV less than a lone one in r²SCAN+rVV10. Any one molecule's loss can relieve that, so a fast loss may only thin the layer."]}}}}, "precursor_on_a_full_layer": {"TiN(100)": {"note": "These take the layer as given, though r²SCAN+rVV10 doesn't show it to stay at 350 °C.", "cell": "1.78 nm², with 214 atoms in the slab and its layer, 2×2 k-points and a cutoff of 510 eV", "not_searched": ["The clean face's reaction Mo(C₆H₆)₂ → C₁₂H₁₁Mo* + H*, by C–H scission, with the H going to the face's N wasn't searched here."], "whole_molecule": {"held_by": "no bond or hydrogen bond, going by distances", "shortest_distances_Å": {"its H to the face's Ti": 3.09}, "height_of_its_Mo_above_the_undisturbed_layer's_highest_heavy_atom_Å": 2.8, "bader_charge_of_the_bound_molecule_e": -0.01, "binding_energy_eV": {"r²SCAN+rVV10": -0.71, "rev-vdW-DF2": -0.6, "optB88-vdW": -0.84, "spread": "0.24 eV (34%)"}, "vibrations": "estimated", "desorption": {"log10_prefactor_per_second_at_250_C": 16.4, "log10_rate_constant_per_second": {"r²SCAN+rVV10": [9.4, 10.7, 11.6], "rev-vdW-DF2": [10.6, 12.5], "optB88-vdW": [7.8, 9.5, 10.6]}}}}, "SiO₂": {"cell": "1.45 nm², with 152 atoms in the slab and its layer, 1×1 k-points and a cutoff of 540 eV", "not_searched": ["The clean face's reaction Mo(C₆H₆)₂ → Mo(C₆H₆)* + C₆H₆ wasn't searched here."], "whole_molecule": {"held_by": "no bond or hydrogen bond, going by distances", "shortest_distances_Å": {"its C to an inhibitor's H": 2.52}, "height_of_its_Mo_above_the_undisturbed_layer's_highest_heavy_atom_Å": 1.1, "bader_charge_of_the_bound_molecule_e": 0.01, "binding_energy_eV": {"r²SCAN+rVV10": -0.72, "rev-vdW-DF2": -0.68, "optB88-vdW": -1.0, "HSE06-D3(BJ)": -0.79, "ωB97M-V": -0.83, "spread": "0.32 eV (44%)"}, "vibrations": "estimated", "desorption": {"log10_prefactor_per_second_at_250_C": 16.4, "log10_rate_constant_per_second": {"r²SCAN+rVV10": [9.2, 10.6, 11.5], "rev-vdW-DF2": [9.7, 11.0, 11.9], "optB88-vdW": [5.8, 7.9, 9.2], "HSE06-D3(BJ)": [8.3, 9.9, 10.9], "ωB97M-V": [7.9, 9.6, 10.7], "spread": [3.9, 3.1, 2.7]}}}, "other_reactions": [{"equation": "O–H* + Mo(C₆H₆)₂ → O–Mo(C₆H₆)(C₆H₆·H)*", "notes_on_the_results": {"doubts": ["At 250 °C its product mostly falls back."]}}]}}, "precursor_on_a_layer_with_one_molecule_missing": {"TiN(100)": {"note": "These take the layer as given, though r²SCAN+rVV10 doesn't show it to stay at 350 °C.", "cell": "1.78 nm², with 187 atoms in the slab and its layer, 2×2 k-points and a cutoff of 510 eV", "not_searched": ["The clean face's reaction Mo(C₆H₆)₂ → C₁₂H₁₁Mo* + H*, by C–H scission, with the H going to the face's N wasn't searched here."], "whole_molecule": {"held_by": "no bond or hydrogen bond, going by distances", "shortest_distances_Å": {"its C to the face's Ti": 3.06}, "height_of_its_Mo_above_the_undisturbed_layer's_highest_heavy_atom_Å": 1.7, "bader_charge_of_the_bound_molecule_e": -0.06, "binding_energy_eV": {"r²SCAN+rVV10": -0.98, "rev-vdW-DF2": -0.79, "optB88-vdW": -1.02, "spread": "0.23 eV (23%)"}, "vibrations": "estimated", "desorption": {"log10_prefactor_per_second_at_250_C": 16.4, "log10_rate_constant_per_second": {"r²SCAN+rVV10": [6.1, 8.1, 9.4], "rev-vdW-DF2": [8.3, 9.9, 10.9], "optB88-vdW": [5.6, 7.7, 9.1], "spread": [2.7, 2.2, 1.8]}}}, "fastest_reaction_by_r²SCAN+rVV10_at_250_C": {"equation": "Mo(C₆H₆)₂ → C₁₂H₁₁Mo* + H*, by C–H scission, on the face's metal atoms", "doubts": ["Some of these results are doubtful; see the notes after them."], "sort": "scission of one of its C–H bonds on the face's metal atoms", "lengths_at_its_top_Å": {"C–H, parting": 1.71}, "vibrations": "estimated", "log10_prefactor_per_second_at_250_C": 12.0, "notes_on_the_results": {"doubts": ["By r²SCAN+rVV10 at 250 °C its H could return within a second, so its rate holds only if that H is carried off."]}}}, "SiO₂": {"cell": "1.45 nm², with 135 atoms in the slab and its layer, 1×1 k-points and a cutoff of 540 eV", "not_searched": ["The clean face's reaction Mo(C₆H₆)₂ → Mo(C₆H₆)* + C₆H₆ wasn't searched here."], "whole_molecule": {"held_by": "no bond or hydrogen bond, going by distances", "shortest_distances_Å": {"its H to the face's O": 2.47}, "height_of_its_Mo_above_the_undisturbed_layer's_highest_heavy_atom_Å": 0.1, "bader_charge_of_the_bound_molecule_e": 0.02, "binding_energy_eV": {"r²SCAN+rVV10": -0.74, "rev-vdW-DF2": -0.65, "optB88-vdW": -0.96, "HSE06-D3(BJ)": -0.8, "spread": "0.31 eV (42%)"}, "vibrations": "estimated", "desorption": {"log10_prefactor_per_second_at_250_C": 16.4, "log10_rate_constant_per_second": {"r²SCAN+rVV10": [9.0, 10.4, 11.4], "rev-vdW-DF2": [10.0, 11.2, 12.0], "optB88-vdW": [6.3, 8.3, 9.6], "HSE06-D3(BJ)": [8.3, 9.9, 10.9], "spread": [3.7, 2.9, 2.4]}}}, "fastest_reaction_by_r²SCAN+rVV10_at_250_C": {"equation": "O–H* + Mo(C₆H₆)₂ → O–Mo(C₆H₆)(C₆H₆·H)*", "sort": "addition of the face's O–H to its C₆H₆ ligand and its Mo", "lengths_at_its_top_Å": {"O–H, parting": 1.35, "H–C, forming": 1.95, "Mo–O, forming": 2.22}, "vibrations": "estimated", "log10_prefactor_per_second_at_250_C": 12.5, "notes_on_the_results": {"doubts": ["The search met a form of the layer that lies 0.30 eV below the one that it was given, and its energies count from that."]}}, "notes_on_the_results": {"doubts": ["The search met a form of the layer that lies 0.30 eV below the one that it was given, and its energies count from that."]}}}, "comparison": {"about": "These are calculated steps on ideal slabs, and no forecast of whether or where a film grows, even where the methods agree. A rule that we built on such steps called 22 of 50 published cases of selective deposition rightly (44%), where always saying “no selectivity” gets 25. What follows comes from the same states as the rates above. The precursor's uptake is how often an empty site gains it for at least a second. Where the bound molecule stays that long, every collision is assumed to count, less any that a calculated saddle before that state turns back. Otherwise it's the collisions times the chance of its likeliest reaction that leaves its central atom there. It has a range where a product can fall back or carry that atom off, or where the whole molecule, if it ignored its neighbours, would fill most sites but leaves within a second, as the further step that uses that state up takes a second or no time. Where r²SCAN+rVV10 has a by-product leave within that second, its calculated exit is the further step, and gives no range. By our own criterion the inhibitor stays where a lone molecule takes the layer's form within 100 s at 100 Pa, and then can't return to the gas within a second. A form that loses an H to a metal, or an acidic one to a bare metallic nitride's N or a metal's adsorbed O (whose hop to the metal is assumed), stays instead unless it's over 0.2 eV uphill in free energy, with that H adsorbed or gone as H₂ at 0.1 Pa, and always where we lack the H's energy. The layer is then taken to be complete, unless heat removes one of its molecules, or takes one over the top of a scission on a metal (other than a β hydrogen's), within a second, which may only thin it, and the precursor then has no rate. Nor has it where a form that wouldn't last crosses such a top, or loses one of two fragments other than H, sooner than it returns to the gas. Otherwise, where no form stays the surface is taken to be clean, though a few molecules may still break there, and where only another form does, whose layer wasn't calculated, the precursor has no rate. A layer is full by our own cut-off on what a further molecule gains, and a missing molecule's site is as it was before the inhibitor came. Further bonds, cross-links and reactions of a molecule's leftover ligands are left out, and only a few sorts of loss were searched. A form that has given off a by-product is assumed not to return, though on a hydroxylated oxide it might, by taking a neighbouring OH's proton.", "the_inhibitor's_fate": {"TiN(100)": {"note": "These leave out a possible way of decomposing, which wasn't searched.", "r²SCAN+rVV10": ["stays", "stays", "doesn't stay"], "rev-vdW-DF2": ["reacts too slowly to stay", "doesn't stay", "doesn't stay"], "optB88-vdW": ["stays", "stays", "doesn't stay"]}, "SiO₂": {"r²SCAN+rVV10": ["stays", "stays", "stays"], "rev-vdW-DF2": ["stays", "stays", "stays"], "optB88-vdW": ["stays", "stays", "stays"], "HSE06-D3(BJ)": ["stays", "stays", "stays"], "ωB97M-V": ["stays", "stays", "stays"]}}, "log10_of_the_precursor's_uptake_on_TiN(100)_over_that_on_SiO₂": {"without the inhibitor": {"r²SCAN+rVV10": ["-2.8 to 0.1", "-2.2 to 2.8", "-1.7 to 4.7"], "rev-vdW-DF2": ["-4.5 to -1.1", "-3.5 to 1.8", "-2.9 to 3.8"], "optB88-vdW": ["-7.0 to -3.7", "-6.0 to -0.2", "-5.0 to 2.1"], "spread": [4.2, 3.8]}}, "at_250_C": {"the inhibitor": "By r²SCAN+rVV10, on TiN(100) the inhibitor stays, and on SiO₂ it stays. On TiN(100) the layer may decompose far sooner than calculated, by a scission that wasn't searched. On TiN(100) each of its molecules keeps a reactive group on its Si, whose further reactions are left out. On SiO₂ one more molecule would still lower the free energy, by up to 0.5 eV, so a real layer may be denser, and may block better. On SiO₂ each of its molecules keeps a reactive group on its Si, whose further reactions are left out. By rev-vdW-DF2, on TiN(100) it doesn't stay.", "without the inhibitor": "By r²SCAN+rVV10, on TiN(100) the precursor is taken up by reacting (Mo(C₆H₆)₂ → C₁₂H₁₁Mo* + H*, by C–H scission, on the face's metal atoms), at about 10^-2 s⁻¹. On SiO₂ the precursor is taken up by reacting (O–H* + Mo(C₆H₆)₂ → O–Mo(C₆H₆)(C₆H₆·H)*), at about 10^-5 s⁻¹, or at about 10^0 s⁻¹ if that product, which can fall back, is used up at once. On SiO₂ that reaction may have an easier way than the one that is given, so the rate may be too low. Its calculated uptake is left undecided between the two by all 3 methods."}}}